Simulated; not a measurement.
{"film": "amorphous In–Ga–Zn oxide (In:Ga:Zn = 1:1:2)", "defect": "an oxygen vacancy", "series": "Oxygen vacancies in amorphous In–Ga–Zn oxide (In:Ga:Zn = 1:1:2), from site to site", "method": "Plane-wave PAW DFT in our DFT code, at the one k-point (¼, ¼, ¼) and at the film's own fixed lattice. r²SCAN found the structures, with the middle of a smooth cutoff at 330 eV in the searches and then at 540 eV. HSE06, DD-PBE0 and HISS are single points at those structures, at 510 eV. DD-PBE0 has 1/ε∞ = 0.28 of exact exchange, by the film's calculated ε∞, and HISS is a double range-separated hybrid. An even number of electrons was relaxed without spin, and then tested for a lower magnetic state in r²SCAN, but in the hybrids only at saddles with a narrow gap. \"HSE06, relaxed\" is no single point, but has each structure converged again in HSE06. At each charge DFT relaxed starting structures about the site, and for a full shell that stayed there a learned potential proposed more. The lowest form at the site was taken, which needn't be the lowest in the cell. Where hops were searched, it then settled, step by step, into any lower minimum that it reaches with its electrons kept, either over less than 0.2 eV or, if that minimum is no hop away, by a way no higher than its lowest hop. Values are for the settled form unless they say otherwise. A vacancy lies at that O site of the perfect film which is left over when all O are matched to those by the least movement, so it can move while trapped electrons stay on some of the same metals. An ionised one often settles at another site, and its main level then includes that move. Annealing, which wasn't done, would let an ionised one find lower sites and the glass close up further about it, and so raise its levels. A formation energy has the Fermi level at the conduction edge, counts O from ½O₂ and H from ½H₂ at rest, and has Kumagai and Oba's correction for a charge's images. A level (q/q′) is the Fermi level at which those charges tie. Levels are counted from the same method's conduction edge in the perfect cell, with its atoms at rest, so a negative one is in the gap and a positive one in the band. That edge is at Γ, from a 2×2×2 mesh. Electrons that spread over more than a quarter of the atoms are the band's, and give no value. Atoms' shares and charges, lengths and harmonic wavenumbers are r²SCAN's. A free energy adds the ideal gas and three modes for each atom that comes or goes, and no other change in the film's vibrations or edges. To see whether the glass itself had relaxed, each full shell's form was undone, with any missing O put back in the best of up to 25 holes. A form one hop away wasn't, and may include such a gain. It's the end of one of the lowest few hops, and others may end lower. In, Ga and Zn count as bonded to O within 2.65, 2.35 and 2.5 Å, and to H within 2.45, 2.2 and 2.25. A bond to O is broken or made if it passes that by 0.15 Å on both sides. Coordinates are in Å from the O, the vacant site, the H or the middle of two H.", "film's_making": "The film is modelled by 8 cubic, periodic and stoichiometric cells of 162 atoms, with no surface and no hydrogen of their own. A learned potential cooled each from a melt, at 30 K/ps from 1,900 to 700 K, at no pressure. Most compositions were cooled more slowly, but those like this one then tend to crystallise. r²SCAN relaxed the cells to zero pressure, though a cube keeps a shear stress of about 1 GPa, and aged them: it put a vacancy (neutral, and +2) or a proton at each O, or a hydride beside each metal atom, relaxed, undid that and relaxed again, and kept any form that was over 0.04 eV lower with no O–O or metal–metal bond. A wider search can still find lower ones. A sputtered or ALD film isn't made so, and its structure may differ.", "known_errors": "At 34 sites r²SCAN's search was repeated with twice the effort and another seed. Of their 60 forms, 49 kept their energy within 0.05 eV. Seven came out lower, by up to 0.4 eV (about 30% of r²SCAN's gap), and four higher, by up to 0.75. Forms in five compositions were relaxed again in cells eight times as large, in r²SCAN at the lower cutoff and with no new search. Some bare vacancies then gave their electrons to the band, and fell by 0.4 to 1.5 eV (30% of r²SCAN's gap or more), so the small cell can hold forms that a film wouldn't. They were all three neutral ones whose filled level lay within 0.3 eV of the conduction edge, three of 13 from there to 0.7, and seven of nine at +1 within 0.6, but none of 13 deeper forms. With electrons kept at the defect, 39 levels moved by 0.05 eV (root mean square; 4% of that gap), and 81 formation energies by 0.06, but 20 others, in which more than five atoms move over 0.5 Å, by 0.18 (15%). At the same structures, 16 r²SCAN levels differed in VASP by 0.04 eV, and 40 formation energies by 0.07 (root mean squares; 3 and 5% of the gap). From each method's conduction edge, 29 levels lay on average 0.57 eV higher in r²SCAN than in the RPA with G₀W₀'s edge, and 0.40 higher in HSE06 (19 and 14% of G₀W₀'s gap). DD-PBE0's and HISS's differed from the RPA's by 2 and 5% of it (root mean squares), though their gaps are 17% wider. Where the ionised vacancy barely stays at its site, how far it settles depends on the search. ", "lab_check": "We found no measured thermodynamic level or formation energy of this defect in an amorphous film, so those and their trends with composition are unchecked. In crystalline ZnO, each method makes the vacancy deep, with no stable +1 charge, as is observed. Its filled level's depth there was 32% (1.0 eV) less than its absorption peak's energy in HSE06, which misses our bar of 0.8 eV, and 9 to 11% less in DD-PBE0 and HISS. With no bar set, 53 neutral vacancies' filled levels in amorphous InGaZnO₄ were compared with the mean optical depths of states in two sorts of transistor, which were put down to vacancies only by comparison with DFT. On average HSE06's were 17 and 31% too shallow, DD-PBE0's 36 and 13% too deep, and HISS's within 15%. HSE06's gap of amorphous InGaZnO₄ is 21% under measured ones, and DD-PBE0's and HISS's are 8 to 9% over.", "cell": {"atoms": "In18 Ga18 Zn36 O90", "side_Å": 12.81, "film's_density_g/cm³": 5.67}, "site": "cell 1, site 81 (GaZn2), an O that was chosen at random, apart from its cell's others, but its defect then led to a lower form of the cell, in which it needn't be a typical one", "that_O_in_the_perfect_film": {"its_metals_(and_how_many_O_each_has)": "Ga at 1.83 Å (4 O), Zn at 1.89 Å (4 O), Zn at 1.89 Å (5 O)", "Bader_charge_e": -1.29, "electron's_potential_energy_over_the_mean_at_O_eV": 0.6, "atoms_within_3.5_Å_xyz": "O 0.00 0.00 0.00; Ga 1.12 -0.95 1.10; Zn -1.83 -0.37 -0.31; Zn 0.97 0.24 -1.61; O 0.41 -0.38 2.72; O -0.08 2.50 -1.35; O 2.83 -0.27 0.66; O 1.74 -1.87 -1.60; Zn -0.17 2.97 0.50; O -2.64 -0.13 1.66; O -2.07 -2.33 -0.06; O 0.96 -2.81 1.26; O 0.15 -0.17 -3.27; Ga -1.39 -0.60 2.93; O -2.82 0.00 -1.94; O 2.63 1.25 -1.86"}, "cell's_gap_eV": {"r²SCAN": 1.33, "HSE06": 2.48, "DD-PBE0": 3.47, "HISS": 3.39, "HSE06, relaxed": 2.54}, "calculated_static_permittivity_in_the_correction": 11.5, "charges": [{"charge": "+2", "starting_structures": "29, of which 1 went to another place or bonding", "film's_change": {"furthest_move": "O by 1.33 Å", "move_over_0.5_Å": "2 O and 1 Ga", "bonds_made": "1 Ga–O and 1 Zn–O"}, "atoms_within_3.5_Å_xyz": "Zn 1.21 0.09 -1.52; Zn -1.95 -0.46 -0.63; O -0.50 -0.36 -2.15; O 0.40 -0.17 2.36; Ga 1.64 -1.28 1.62; O -0.08 2.41 -1.23; O 2.83 -0.24 0.61; O -2.53 -0.10 1.46; O 1.77 -1.83 -1.60; O -2.03 -2.34 -0.14; Ga -1.33 -0.55 2.79; Zn -0.13 3.11 0.55; O 0.90 -2.90 1.25; O 2.63 1.27 -1.88", "formation_energy_eV": {"r²SCAN": 2.77, "HSE06": 3.01, "DD-PBE0": 3.88, "HISS": 3.97, "HSE06, relaxed": 3.06}, "of_which_the_images'_correction_in_r²SCAN_eV": 0.5, "a_lower_form_one_hop_away": {"hop": "the vacancy moves", "barrier_in_r²SCAN_eV": 0.95, "formation_energy_eV": {"r²SCAN": 2.57, "HSE06": 2.86, "DD-PBE0": 3.76, "HISS": 3.95, "HSE06, relaxed": 2.92}}}, {"charge": "+1", "starting_structures": "3, of which 3 gave electrons to the conduction band", "no_form": "r²SCAN found none here, and the hybrids weren't tried."}, {"charge": "0", "starting_structures": "32, of which 8 gave electrons to the conduction band", "trapped_electrons": {"of_the_highest_filled_level": "Zn with 4 O has 13% (and gains 0.37 e), Zn with 3 O has 13% (and gains 0.34 e), Ga with 3 O has 13% (and gains 0.53 e)", "closest_of_those_metals": "Zn–Ga at 2.53 Å, against 2.96 in the perfect film"}, "film's_change": {"furthest_move": "Zn by 0.34 Å"}, "atoms_within_3.5_Å_xyz": "Ga 0.96 -0.88 0.83; Zn 0.71 0.30 -1.40; Zn -1.56 -0.44 -0.34; O 0.36 -0.23 2.47; O -0.09 2.42 -1.26; O 2.78 -0.28 0.62; O 1.72 -1.92 -1.59; O -2.60 -0.12 1.58; O -2.04 -2.33 -0.08; O 0.90 -2.75 1.20; Zn -0.14 3.12 0.54; O 0.15 -0.13 -3.17; Ga -1.38 -0.58 2.89; O 2.51 1.19 -1.81; O -2.74 -0.02 -1.88", "trapped_electrons'_Kohn–Sham_level_eV": {"r²SCAN": -0.78, "HSE06": -1.46, "DD-PBE0": -2.36, "HISS": -2.04, "HSE06, relaxed": -1.47}, "formation_energy_eV": {"r²SCAN": 3.62, "HSE06": 3.5, "DD-PBE0": 3.58, "HISS": 3.98, "HSE06, relaxed": 3.49}}], "level_(+2/0)_from_the_conduction_edge_eV": {"r²SCAN": 0.42, "HSE06": 0.25, "DD-PBE0": -0.15, "HISS": 0.01, "HSE06, relaxed": 0.22}, "that_level_with_the_lower_forms_one_hop_away_eV": {"r²SCAN": 0.52, "HSE06": 0.32, "DD-PBE0": -0.09, "HISS": 0.01, "HSE06, relaxed": 0.29}, "stable_charge_at_the_conduction_edge,_before_any_hop": {"r²SCAN": "+2", "HSE06": "+2", "DD-PBE0": "0", "HISS": "+2", "HSE06, relaxed": "+2"}, "those_methods_agree_on_it": false, "repeats": [{"method": "Exact exchange with RPA correlation in our DFT code, on r²SCAN's orbitals, with a screening cutoff of 200 eV and at the same k-point and structures. The program warns of so coarse a mesh, but in one InGaZnO₄ cell a 2×2×2 one moved a level and two barriers by under 0.01 eV (about 1% of a barrier). The gap and the edge are G₀W₀'s, on r²SCAN, with a 2×2×2 mesh and a screening cutoff of 100 eV, and the images' correction is r²SCAN's.", "cell's_gap_eV": 2.94, "level_(+2/0)_from_the_conduction_edge_eV": -0.06}], "notes": ["Adding this defect and undoing it lowered the cell by 0.47 eV in r²SCAN, so the search began again from the lower cell, in which the chosen O may have moved, and all values are counted from that."], "note_on_the_runs": "A run of rough relaxations has up to four, with the time of all and the steps of the longest.", "run_times": ["rough r²SCAN relaxations of a search, in our DFT code, 60 runs (161 to 162 atoms): 37 to 743 s each on 8 vCPUs (AMD EPYC).", "relaxations with a learned potential, and not DFT, 4 runs (161 atoms): 3 to 6 s each on one shared H100.", "r²SCAN relaxation and single point, in our DFT code, 3 runs (161 to 162 atoms): 219 to 226 s each on 8 vCPUs (AMD EPYC).", "single points in HSE06, DD-PBE0, HISS, with the search for lower states, in our DFT code, 3 runs (161 to 162 atoms): 38 to 61 s each on one H200.", "HSE06 relaxation and single point, in our DFT code, 3 runs (161 to 162 atoms): 21 to 28 s each on one H200.", "the molecule O₂ in each method, in our DFT code (2 atoms): 54 s on one H200.", "r²SCAN force constants by finite differences, in our DFT code (162 atoms): 228 s on 8 vCPUs (AMD EPYC).", "single point with r²SCAN, then GW, in our DFT code (162 atoms): 41 s on one H200.", "single point with r²SCAN, then the RPA, in our DFT code, 2 runs (161 atoms): 90 to 91 s each on one H200.", "rough r²SCAN relaxations of a search, in our DFT code (162 atoms): 8 s on one H200.", "single points in r²SCAN, HSE06, DD-PBE0, HISS, with the search for lower states, in our DFT code (162 atoms): 116 s on one H200.", "single points in HSE06, with the search for lower states, in our DFT code (162 atoms): 32 s on one H200.", "r²SCAN relaxation and single point, in our DFT code (162 atoms): 14 s on one H200."]}